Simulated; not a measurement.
{"formula": "RaPo", "space_group": "Fm-3m", "property": "Bader charges", "method": {"name": "r²SCAN+rVV10, with Bader's analysis of the density", "program": "our DFT code", "known_error": "In our tests on over 100 crystals, our DFT code's and VASP's mean charges of an element differed by 0.01 e in the median, and by about 0.3 e at most, in perchlorates, where our DFT code's match a calculation with all the electrons."}, "notes": ["A Bader charge is not an oxidation state: in a salt it's usually smaller, and in an alloy it also counts how the atoms share the space.", "Our own script averages the atoms' charges, and gives any maximum of the density on a bond between two like atoms of a non-metal or metalloid to those atoms.", "The values leave out spin–orbit coupling.", "The remaining notes are on the crystal's structure and ground state.", "Nearly all the compounds of Po and Ra from which the hull is built are copies of like elements' compounds, so a missing competing phase is likelier than usual.", "Without spin–orbit coupling, the gap in r²SCAN+rVV10 of a compound of Pb, Bi or Po can be far wider than the real one, as it is in PbTe and Bi₂Te₃.", "With spin–orbit coupling a gap in r²SCAN+rVV10 is usually too narrow, so it needn't be nearer the real one than the gap without."], "values": {"mean_charges_e": {"Ra": 1.41, "Po": -1.41}, "mean_basin_volumes_Å3": {"Ra": 35.7, "Po": 63.5}}, "structure": {"cell": {"a": 7.348}, "sites": [["Ra", "4a", 0, 0, 0], ["Po", "4b", 0.5, 0.5, 0.5]], "relaxed_in": "r²SCAN+rVV10", "starting_structure": "a guess, made by putting other elements into another crystal's structure, with its cell estimated from like compounds, by learned potentials and a fit to DFT's volumes"}, "ground_state": {"method": "r²SCAN+rVV10", "program": "our DFT code", "energy_above_hull_meV_per_atom": 0, "magnetic_order": "none"}, "run_times": {"this_property": ["Our DFT code, r²SCAN+rVV10 single point with Bader charges (2 atoms, 7×7×7 k-mesh): 8 s on 4 vCPUs (Intel Xeon)."]}}